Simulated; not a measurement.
{"formula": "Ca3CoIrO6", "space_group": "C2/c", "property": "electric field gradients and quadrupole couplings", "method": {"name": "r²SCAN+U (U = 2.3 eV on Co)", "program": "dft", "known_error": "These runs use the DFT code's usual PAW data, as the ground state did."}, "notes": ["The gradients are for atoms at rest. Vzz is the tensor's principal value of largest size. A coupling is the size of eQVzz/h, for the isotope's tabulated quadrupole moment Q (Stone, IAEA, INDC(NDS)-0833, 2021). A site's number counts its element's sites in the structure's order.", "Spin–orbit coupling is left out, which can move the gradients at and beside Ir. In our tests it moved some heavy elements' by next to nothing, and Bi's in Bi₂Se₃ by over half.", "The gradient at Ir depends on how its open d shell is filled, which spin–orbit coupling, left out here, can change. In our tests on four salts of Fe with nearly degenerate d orbitals, the splittings were mostly 1.6 to 3 times too large.", "The remaining notes are on the crystal's structure and ground state.", "The magnetic orders were compared without spin–orbit coupling, which is strong on Ir, and can change which is lowest.", "r²SCAN+U can choose the wrong magnetic order, or give one to a crystal that really has none.", "With a U, an order of the d orbitals can distort a crystal far more than it really does."], "caution": "Some of these results are doubtful; see the notes after them.", "structure": {"cell": {"a": 9.066, "b": 9.193, "c": 6.356, "beta": 91.8}, "sites": [["Ca", "4e", 0, 0.1115, 0.25], ["Ca", "8f", 0.1822, 0.4302, 0.3834], ["Co", "4e", 0, 0.7429, 0.25], ["Ir", "4c", 0.25, 0.25, 0], ["O", "8f", 0.0539, 0.3524, 0.0366], ["O", "8f", 0.1231, 0.0822, 0.91], ["O", "8f", 0.2331, 0.3208, 0.7044]], "relaxed_in": "r²SCAN+U (U = 2.3 eV on Co)", "starting_structure": "a calculated one from the Materials Cloud three-dimensional crystals database, as copied in the data set Massive Atomic Diversity"}, "values": {"sites": {"Ca1": {"Vzz_1e21_V_per_m2": 0.67, "asymmetry": 0.72, "isotope": "43Ca", "quadrupole_coupling_size_MHz": 0.66, "highest_NQR_line_MHz": 0.134}, "Ca2": {"Vzz_1e21_V_per_m2": -1.01, "asymmetry": 0.88, "isotope": "43Ca", "quadrupole_coupling_size_MHz": 1.0, "highest_NQR_line_MHz": 0.196}, "Co": {"Vzz_1e21_V_per_m2": -4.02, "asymmetry": 0.14, "isotope": "59Co", "quadrupole_coupling_size_MHz": 40.8, "highest_NQR_line_MHz": 8.72}, "Ir": {"Vzz_1e21_V_per_m2": -29.3, "asymmetry": 0.66, "isotope": "191Ir", "quadrupole_coupling_size_MHz": 577, "highest_NQR_line_MHz": 309}, "O1": {"Vzz_1e21_V_per_m2": 6.71, "asymmetry": 0.71, "isotope": "17O", "quadrupole_coupling_size_MHz": 4.15, "highest_NQR_line_MHz": 1.15}, "O2": {"Vzz_1e21_V_per_m2": -6.62, "asymmetry": 0.97, "isotope": "17O", "quadrupole_coupling_size_MHz": 4.1, "highest_NQR_line_MHz": 1.09}, "O3": {"Vzz_1e21_V_per_m2": 6.35, "asymmetry": 0.94, "isotope": "17O", "quadrupole_coupling_size_MHz": 3.93, "highest_NQR_line_MHz": 1.05}}}, "ground_state": {"method": "r²SCAN+U", "program": "dft", "energy_above_hull_meV_per_atom": 28, "magnetic_order": "antiferromagnetic", "kind_of_order_is_decided_in_this_method": false}, "notes_on_the_results": {"notes": ["By Löwdin's projections in the DFT code, Ir's d orbitals hold 7.08 electrons, and dxy + dx²−y² − (dxz + dyz)/2 − dz² is −0.53, with z along the axis of Vzz. These counts move charge from anions to cations, so they compare only between sites with like neighbours, and to about 0.03 electron. A positive imbalance makes Vzz more positive, but uneven p orbitals, which aren't counted, often outweigh it.", "The gradient at Ir is less sure than the known error says.", "The gradients are those of the magnetic state, whose order, uneven filling of the orbitals or slight distortion can give a site a gradient or an asymmetry that the structure's symmetry forbids. Where it makes a site's atoms differ, the largest is given. Vzz runs from −1.01 to −0.98 at Ca2. An NQR line leaves out the hyperfine field of that order, which would split it.", "Where the asymmetry is near 1, Vzz's sign and axis say little.", "The remaining notes are on the crystal's structure and ground state.", "The crystal's relaxation began in space group R-3c with 22 atoms in the primitive cell, and didn't keep that symmetry.", "The magnetic order is undecided, since the lowest states are too close to rank with confidence.", "The gap depends on the order: in r²SCAN+U and on the same k-points, another state, with a net moment of 4.0 μB per formula unit, has a gap that is 0.07 eV narrower.", "The electrons with a U may settle in several states, and this is the lowest that a search found in this cell.", "The crystal has moments on Ir, which has no U, and in our tests on such compounds the gap in r²SCAN+U was typically a third of HSE06's.", "We don't give the band gap with spin–orbit coupling, which is in doubt."]}, "run_times": {"this_property": ["r²SCAN+U single point with electric field gradients (44 atoms, 72 k-points, spin-polarised): 4.0 min on 16 vCPUs (Intel Xeon).", "r²SCAN+U single point (44 atoms, 72 k-points, spin-polarised): 95 s on 16 vCPUs (AMD EPYC).", "Together these used 90 vCPU-minutes."]}}